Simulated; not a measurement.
{"title": "SiH₄(g) → SiH₃* + H*, at the two atoms of one dimer (bare Si and bare Si) on Si(001)-2×1, with one Ge atom in the nearest like top site that isn't bonded to the site", "sort": "dissociative adsorption", "process": "epitaxy on Si from the vapour, or its doping, pretreatment or contamination", "equation": "SiH₄(g) → SiH₃* + H*", "surface": "Si(001)-2×1, with one Ge atom in the nearest like top site that isn't bonded to the site: rows of dimers, eight to a cell. It is clean. The site is the two atoms of one dimer (Si and Si), which are bare. In the equation, * marks a group on the surface.", "molecules": ["silane"], "series": [{"series": "dissociative adsorption, as a guest atom changes (reaction: SiH₄(g) → SiH₃* + H*; crystal: Si; face: (001)-2×1; cover of the other sites: none; at the two atoms of one dimer (bare Si and bare Si))", "what_changes": "a guest atom", "here": "with one Ge atom in the nearest like top site that isn't bonded to the site"}, {"series": "dissociative adsorption, as the reaction changes (crystal: Si; face: (001)-2×1; cover of the other sites: none; a guest atom: with one Ge atom in the nearest like top site that isn't bonded to the site; at the two atoms of one dimer (bare Si and bare Si))", "what_changes": "the reaction", "here": "SiH₄(g) → SiH₃* + H*"}], "method": {"slab": "The slab has 7 atomic layers, and was built at the bulk's r²SCAN+rVV10 lattice constants. Its lowest two layers are held, as is the underside's ending of H. The top's reconstruction and cover were chosen, and weren't tested against others. For this record DFT relaxed all but the 64 held atoms of the slab's 144 (GeSi₁₁₁H₃₂), in a periodic cell of 15.37 by 15.37 Å at 90° (2.36 nm²) that is 25 Å high.", "dft": "Plane-wave PAW DFT in our DFT code, with a cutoff of 510 eV (around which the plane waves fade out), the single k-point (0.25, 0.25), Gaussian smearing of 0.02 eV and a dipole correction. Each gas is one molecule in a box, at the same cutoff. Structures were converged on r²SCAN+rVV10's own forces, to 0.03 eV/Å unless a doubt says otherwise, by our optimiser, in which a learned potential only chooses the next point. Each energy is then a single point with a search for lower electronic states, magnetic ones included. The values in HSE06-D3(BJ), rev-vdW-DF2 and RPBE are such single points on r²SCAN+rVV10's structures, and not those methods' own minima or saddles. RPBE has no dispersion term, so can put a state that dispersion binds, as it does a large adsorbed molecule, far too high.", "search": "Paths were searched with the potential PET-MAD (PET-MAD-S 1.6, learned from r²SCAN without spin), with D3(BJ) added. From 2 choices of reacting atoms it relaxed 201 poses with the bonds half made, tried to climb from 16 of them to saddles, and drove the bonds from 20 other starts, and found 15 paths, repeats included. Some of those tries were on this slab with its other bare atoms of group IV capped by H, since the potential can let them catch the fragments. A saddle from there was only a first guess on the bare slab. 2 of the lowest paths were then tried in DFT. The record gives one that runs downhill from the gas if there is one, and otherwise the lowest, preferring those without side reactions. Each saddle has a negative curvature in DFT, and was followed down on both sides. A lower path, or another reaction altogether, may exist. Any barrier between the gas and the path's start wasn't searched for in DFT.", "zero_point_terms": "They are harmonic, from the vibrations of 11 atoms at and around the reacting bonds, with all the others held. Each is for r²SCAN+rVV10's own states, and needn't suit a method whose value is between others.", "warnings": "The optimiser's points go through the program's interface for dynamics, which can warn of a trajectory's energy whenever the search jumps to an unrelated structure. A real change of electronic state at a given structure shows against its single point, and is then listed as a doubt."}, "known_errors": ["This sort of step missed our check against measurements. Against 3 measured activation energies of hydrides' and HCl's sticking on Si(001) and Ge(001), with zero-point terms added and the lowest of our mechanisms for each, r²SCAN+rVV10 was off by 0.33 eV on average (98% of their mean size), and too low in each. On the same structures the error was 0.26 eV (77%) in HSE06-D3(BJ), 0.21 eV (62%) in rev-vdW-DF2, 0.19 eV (57%) in RPBE. An apparent activation energy of sticking is only a rough measure of the saddle's energy from the gas.", "In 94 random steps of this kind, a second search with two to four times the tries found a path more than 0.1 eV lower, or one with no barrier, in 6, where barriers averaged 1.0 eV. Six slower ones hadn't ended, and neither search can find a mechanism that wasn't among its routes.", "On our structures, mostly of non-metals, VASP's single points repeated 133 of r²SCAN+rVV10's barriers to 0.008 eV on average (1% of their mean size), and 159 reaction energies to 0.012 eV (1%). A finer k-mesh moved such values by under 0.01 eV on average (under 1%), and by 0.17 eV at most.", "Energies are electronic ones, extrapolated to no smearing, with no zero-point, thermal or entropy terms and no spin–orbit coupling. They hold for this slab and coverage, and the slab's size wasn't varied for this case."], "reacting_bonds": {"site_and_mechanism": "SiH₃ goes to a surface Si atom and H to the other", "bonds_to_form": ["Si145–Si12", "H146–Si11"], "bonds_to_break": ["Si145–H146"]}, "outcome": "One saddle was found on the path.", "values": [{"quantity": "barrier", "definition": "The energy of the saddle less that of the adsorbed complex. The path itself starts 0.03 eV above the latter, and no barrier between those two was calculated.", "eV": {"r²SCAN+rVV10": 0.26, "HSE06-D3(BJ)": 0.33, "rev-vdW-DF2": 0.35, "RPBE": 0.17}, "agreement": "The slab's 3 methods with dispersion span 0.09 eV, or 35% of r²SCAN+rVV10's value.", "zero_point_term_to_add_eV": {"r²SCAN+rVV10": -0.02}}, {"quantity": "saddle's energy from the gas", "definition": "The energy of the saddle less that of the reactants apart. It's negative where the saddle lies below the gas's level.", "eV": {"r²SCAN+rVV10": -0.16, "HSE06-D3(BJ)": -0.22, "rev-vdW-DF2": -0.04, "RPBE": 0.32}, "agreement": "The slab's 3 methods with dispersion agree on the sign, and span 0.18 eV, or 112% of r²SCAN+rVV10's value. RPBE, without dispersion, has the opposite sign to r²SCAN+rVV10.", "zero_point_term_to_add_eV": {"r²SCAN+rVV10": 0.02}}, {"quantity": "reverse barrier", "definition": "The energy of the saddle less that of the path's end.", "eV": {"r²SCAN+rVV10": 2.08, "HSE06-D3(BJ)": 2.08, "rev-vdW-DF2": 1.98, "RPBE": 1.99}, "agreement": "The slab's 3 methods with dispersion span 0.10 eV, or 5% of r²SCAN+rVV10's value.", "zero_point_term_to_add_eV": {"r²SCAN+rVV10": -0.04}}, {"quantity": "largest rise", "definition": "Each method's own largest rise from one state to a later one, between the reactants and the products, among the states that it calculated. In r²SCAN+rVV10 it's from the adsorbed complex to the saddle.", "eV": {"r²SCAN+rVV10": 0.26, "HSE06-D3(BJ)": 0.33, "rev-vdW-DF2": 0.35, "RPBE": 0.32}, "agreement": "The slab's 3 methods with dispersion span 0.09 eV, or 35% of r²SCAN+rVV10's value.", "zero_point_term_to_add_eV": {"r²SCAN+rVV10": -0.02}}, {"quantity": "adsorption energy", "definition": "The energy of the adsorbed complex less that of the reactants apart. It's negative where the gas binds, before it reacts. Only places near the reacting sites were searched.", "eV": {"r²SCAN+rVV10": -0.43, "HSE06-D3(BJ)": -0.55, "rev-vdW-DF2": -0.38, "RPBE": 0.15}, "agreement": "The slab's 3 methods with dispersion agree on the sign, and span 0.17 eV, or 40% of r²SCAN+rVV10's value. RPBE, without dispersion, has the opposite sign to r²SCAN+rVV10.", "zero_point_term_to_add_eV": {"r²SCAN+rVV10": 0.04}}, {"quantity": "reaction energy", "definition": "The energy of the path's end less that of the reactants apart. It's negative where the step releases energy. The product is the minimum in which this path ends, and may not be the lowest.", "eV": {"r²SCAN+rVV10": -2.25, "HSE06-D3(BJ)": -2.3, "rev-vdW-DF2": -2.02, "RPBE": -1.66}, "agreement": "The slab's 3 methods with dispersion agree on the sign, and span 0.28 eV, or 12% of r²SCAN+rVV10's value. RPBE, without dispersion, has the same sign as r²SCAN+rVV10.", "zero_point_term_to_add_eV": {"r²SCAN+rVV10": 0.06}}], "rate_constants": {"about": "log₁₀ of rates in s⁻¹ over one saddle at one site, by harmonic transition-state theory. Each takes its method's energies, and r²SCAN+rVV10's quantum vibrations of the atoms that the zero-point terms cover, with those under 50 cm⁻¹ raised to that. The spread is that of the methods with dispersion. It isn't the whole error, since tunnelling, other paths, anharmonic motion and the other atoms' entropy are left out. None is given where a barrier is too low for the theory, or from a molecule that the method binds by under 3kT. They haven't been checked against measurements, and aren't rates of growth or etching.", "tables": [{"of": "From the gas over the saddle. It's for a free site and an ideal gas at 1 Torr, and holds while adsorbed molecules mostly desorb again. None is given where they would mostly fill the site.", "rates": [{"celsius": 400, "log10_per_second": {"r²SCAN+rVV10": 3.6, "HSE06-D3(BJ)": 4.0, "rev-vdW-DF2": 2.6, "RPBE": -0.1}, "spread_in_decades": 1.4}, {"celsius": 600, "log10_per_second": {"r²SCAN+rVV10": 3.5, "HSE06-D3(BJ)": 3.8, "rev-vdW-DF2": 2.7, "RPBE": 0.7}, "spread_in_decades": 1.1}, {"celsius": 800, "log10_per_second": {"r²SCAN+rVV10": 3.4, "HSE06-D3(BJ)": 3.7, "rev-vdW-DF2": 2.8, "RPBE": 1.2}, "spread_in_decades": 0.9}, {"celsius": 1000, "log10_per_second": {"r²SCAN+rVV10": 3.5, "HSE06-D3(BJ)": 3.7, "rev-vdW-DF2": 2.9, "RPBE": 1.5}, "spread_in_decades": 0.8}]}, {"of": "From the adsorbed complex over the saddle. The molecule can desorb instead, so this doesn't rank gases by how readily they react.", "rates": [{"celsius": 400, "log10_per_second": {"r²SCAN+rVV10": 10.3, "HSE06-D3(BJ)": 9.8, "rev-vdW-DF2": 9.7, "RPBE": null}, "spread_in_decades": 0.6}, {"celsius": 600, "log10_per_second": {"r²SCAN+rVV10": 10.7, "HSE06-D3(BJ)": 10.3, "rev-vdW-DF2": 10.2, "RPBE": null}, "spread_in_decades": 0.5}, {"celsius": 800, "log10_per_second": {"r²SCAN+rVV10": 11.0, "HSE06-D3(BJ)": 10.7, "rev-vdW-DF2": 10.6, "RPBE": null}, "spread_in_decades": 0.4}, {"celsius": 1000, "log10_per_second": {"r²SCAN+rVV10": 11.2, "HSE06-D3(BJ)": 10.9, "rev-vdW-DF2": 10.8, "RPBE": null}, "spread_in_decades": 0.4}]}, {"of": "Backwards from the path's end over the saddle.", "rates": [{"celsius": 400, "log10_per_second": {"r²SCAN+rVV10": -2.8, "HSE06-D3(BJ)": -2.8, "rev-vdW-DF2": -2.1, "RPBE": -2.1}, "spread_in_decades": 0.7}, {"celsius": 600, "log10_per_second": {"r²SCAN+rVV10": 0.7, "HSE06-D3(BJ)": 0.8, "rev-vdW-DF2": 1.3, "RPBE": 1.3}, "spread_in_decades": 0.6}, {"celsius": 800, "log10_per_second": {"r²SCAN+rVV10": 2.9, "HSE06-D3(BJ)": 3.0, "rev-vdW-DF2": 3.4, "RPBE": 3.4}, "spread_in_decades": 0.5}, {"celsius": 1000, "log10_per_second": {"r²SCAN+rVV10": 4.5, "HSE06-D3(BJ)": 4.5, "rev-vdW-DF2": 4.9, "RPBE": 4.8}, "spread_in_decades": 0.4}]}]}, "notes": ["HSE06-D3(BJ)'s values are less sure, since the program warned of the surface before the step, the saddle, the path's end and the adsorbed complex (dispersion reference change)."], "states": {"about": "All of these are r²SCAN+rVV10's, unless a key names another method. An atom's number is its place in the cell, and a bonded neighbour is any atom within about 1.3 times the sum of the covalent radii, which at a saddle can be a mere contact. Energies count from the surface before the step, with any arriving gas far away. An imaginary wavenumber is from DFT's curvature along a direction that the optimiser's model gave, so its size is a lower limit. Stiff vibrations are the harmonic ones above 1300 cm⁻¹, of the atoms around the reacting bonds alone. Bader's charges are left out where their basins were doubtful, and on a slab with covalent bonds between like atoms, where their signs can mislead. Löwdin's are on another scale, and are too positive by the electrons that their orbitals miss, as their mean shows. A slab's gap and edges are those of the whole thin slab at its k-points, surface states and underside included, so they aren't the material's own. Those points omit Γ, so they can overstate even the slab's gap, and serve only to compare states. Where a molecule has no bound empty level, its LUMO is a state of its box. The dipole is the whole cell's, and is positive where its positive end is on top.", "in_order": [{"state": "the surface before the step", "is": "a minimum", "bonded_neighbours_Å": {"Si11": "Si23 2.32, Si27 2.33, Si12 2.34", "Si12": "Si11 2.34, Si28 2.39, Si24 2.39"}, "loewdin_charges_e": {"Si11": 0.24, "Si12": -0.13, "mean of all atoms": 0.04}, "gap_eV": {"r²SCAN+rVV10": 0.59, "HSE06-D3(BJ)": 0.97}, "band_edges_from_the_vacuum_eV": {"r²SCAN+rVV10": {"highest_filled": -5.33, "lowest_empty": -4.74}, "HSE06-D3(BJ)": {"highest_filled": -5.49, "lowest_empty": -4.53}}, "dipole_e_Å": -0.3}, {"state": "the arriving gas", "is": "a molecule of SiH₄", "lengths_Å": {"Si145–H146": 1.48}, "stiff_vibrations_per_cm": [2237, 2242, 2243, 2244], "bonded_neighbours_Å": {"Si145": "H148 1.48, H147 1.48, H146 1.48, H149 1.48", "H146": "Si145 1.48"}, "loewdin_charges_e": {"Si145": 0.56, "H146": -0.08, "mean of all atoms": 0.05}, "homo_lumo_gap_eV": {"r²SCAN+rVV10": 8.81, "HSE06-D3(BJ)": 9.0}}, {"state": "the adsorbed complex", "is": "a minimum off the path, the lowest that was found with the gas whole, which may lie at another site", "energy_eV": -0.43, "lengths_Å": {"Si145–H146": 1.48, "H147–Si16": 1.81, "Si145–Si16": 3.0}, "stiff_vibrations_per_cm": [1782, 2238, 2271, 2289], "bonded_neighbours_Å": {"Si16": "H147 1.81, Si28 2.36, Si32 2.36, Si15 2.40", "Si145": "H149 1.47, H148 1.47, H146 1.48, H147 1.56", "H146": "Si145 1.48", "H147": "Si145 1.56, Si16 1.81"}, "loewdin_charges_e": {"Si16": 0.24, "Si145": 0.66, "H146": -0.04, "H147": -0.07, "mean of all atoms": 0.04}, "gap_eV": {"r²SCAN+rVV10": 0.62, "HSE06-D3(BJ)": 1.0}, "dipole_e_Å": -0.03, "other_bonds_since_the_reactants": "Si16–H147 formed"}, {"state": "the path's start", "is": "a minimum", "energy_eV": -0.4, "lengths_Å": {"Si145–Si12": 3.64, "H146–Si11": 1.8, "Si145–H146": 1.55}}, {"state": "the saddle", "is": "a saddle", "energy_eV": -0.16, "lengths_Å": {"Si145–Si12": 2.79, "H146–Si11": 1.61, "Si145–H146": 1.71}, "angles_deg": {"H146–Si145–Si12": 81, "Si145–H146–Si11": 116}, "imaginary_wavenumber_per_cm": 172, "stiff_vibrations_per_cm": [1702, 2134, 2203, 2249], "bonded_neighbours_Å": {"Si11": "H146 1.61, Si23 2.35, Si27 2.36, Si12 2.39, Si145 2.81", "Si12": "Si24 2.37, Si28 2.37, Si11 2.39, Si145 2.79", "Si145": "H149 1.48, H148 1.48, H147 1.50, H146 1.71, Si12 2.79, Si11 2.81", "H146": "Si11 1.61, Si145 1.71"}, "loewdin_charges_e": {"Si11": 0.22, "Si12": -0.16, "Si145": 0.63, "H146": -0.05, "mean of all atoms": 0.04}, "gap_eV": {"r²SCAN+rVV10": 0.63, "HSE06-D3(BJ)": 1.0}, "dipole_e_Å": -0.09}, {"state": "the path's end", "is": "a minimum", "energy_eV": -2.25, "lengths_Å": {"Si145–Si12": 2.34, "H146–Si11": 1.49, "Si145–H146": 4.0}, "stiff_vibrations_per_cm": [2155, 2188, 2208, 2217], "bonded_neighbours_Å": {"Si11": "H146 1.49, Si23 2.36, Si27 2.36, Si12 2.41", "Si12": "Si145 2.34, Si28 2.36, Si24 2.36, Si11 2.41", "Si145": "H149 1.48, H147 1.49, H148 1.49, Si12 2.34", "H146": "Si11 1.49"}, "loewdin_charges_e": {"Si11": 0.16, "Si12": 0.03, "Si145": 0.42, "H146": -0.04, "mean of all atoms": 0.04}, "gap_eV": {"r²SCAN+rVV10": 0.64, "HSE06-D3(BJ)": 1.02}, "dipole_e_Å": -0.22}]}, "structures": {"about": "Positions in Å of the reacting groups and the atoms that hold them, with the vacuum along +z. The slab is periodic in its plane, so two bonded atoms may be printed a cell apart. The minima and saddles are r²SCAN+rVV10's.", "the path's start": "Si11 8.61 7.68 14.65; Si12 10.92 7.68 15.29; Si23 7.80 5.66 13.79; Si24 11.43 5.87 13.80; Si27 7.81 9.71 13.78; Si28 11.42 9.49 13.80; Si145 8.16 7.76 17.66; H146 7.68 7.70 16.19; H147 6.87 7.81 18.39; H148 8.91 6.52 17.91; H149 8.95 8.99 17.81", "the saddle": "Si11 8.52 7.68 14.71; Si12 10.87 7.69 15.15; Si23 7.80 5.65 13.78; Si24 11.43 5.83 13.79; Si27 7.81 9.73 13.77; Si28 11.42 9.55 13.78; Si145 9.25 7.47 17.42; H146 8.03 7.70 16.24; H147 8.02 7.33 18.26; H148 9.94 6.17 17.55; H149 9.91 8.71 17.89", "the path's end": "Si11 8.35 7.68 14.97; Si12 10.75 7.68 15.00; Si23 7.80 5.71 13.80; Si24 11.42 5.79 13.74; Si27 7.81 9.66 13.80; Si28 11.42 9.57 13.75; Si145 11.79 7.66 17.09; H146 7.85 7.68 16.38; H147 11.35 6.47 17.87; H148 13.26 7.59 16.89; H149 11.46 8.89 17.85"}, "run_times": ["relaxations with the learned potential PET-MAD and D3(BJ) (144 atoms): 27 s on 8 vCPUs (Intel Xeon).", "r²SCAN+rVV10 relaxation in our DFT code, with the learned potential PET-MAD choosing the steps, 6 runs (144 to 149 atoms): 50 to 127 s each on 16 vCPUs (AMD EPYC).", "r²SCAN+rVV10 single point in our DFT code, with a search for lower electronic states, 9 runs (144 to 149 atoms): 136 to 193 s each on 16 vCPUs (AMD EPYC).", "search for the step's paths with the learned potential PET-MAD and D3(BJ), 2 runs (149 to 163 atoms): 1,309 to 4,392 s each on 16 vCPUs (AMD EPYC).", "r²SCAN+rVV10 relaxation of a molecule in our DFT code, with the learned potential PET-MAD choosing the steps (5 atoms): 19 s on 8 vCPUs (AMD EPYC).", "r²SCAN+rVV10 single point of a molecule in our DFT code, with a search for lower electronic states (5 atoms): 20 s on 8 vCPUs (AMD EPYC).", "r²SCAN+rVV10 search for saddles and their ends in our DFT code, with the learned potential PET-MAD choosing the steps (149 atoms): 623 s on 16 vCPUs (AMD EPYC).", "rev-vdW-DF2 single point of a molecule in our DFT code, with a search for lower electronic states (5 atoms): 10 s on 8 vCPUs (AMD EPYC).", "RPBE single point of a molecule in our DFT code, with a search for lower electronic states (5 atoms): 6 s on 8 vCPUs (AMD EPYC).", "HSE06-D3(BJ) single point of a molecule in our DFT code, with a search for lower electronic states (5 atoms): 15 s on 8 vCPUs (AMD EPYC).", "rev-vdW-DF2 single point in our DFT code, with a search for lower electronic states (144 atoms): 53 s on 16 vCPUs (AMD EPYC).", "RPBE single point in our DFT code, with a search for lower electronic states (144 atoms): 45 s on 16 vCPUs (AMD EPYC).", "HSE06-D3(BJ) single point in our DFT code, with a search for lower electronic states (144 atoms): 19 s on one H200.", "rev-vdW-DF2 single points on 3 structures in our DFT code, with a search for lower electronic states (149 atoms): 176 s on 16 vCPUs (AMD EPYC).", "RPBE single points on 3 structures in our DFT code, with a search for lower electronic states (149 atoms): 179 s on 16 vCPUs (AMD EPYC).", "HSE06-D3(BJ) single points on 3 structures in our DFT code, with a search for lower electronic states (149 atoms): 55 s on one H200.", "r²SCAN+rVV10 force constants by finite differences in our DFT code, 4 runs (144 to 149 atoms): 432 to 979 s each on 16 vCPUs (AMD EPYC).", "r²SCAN+rVV10 force constants by finite differences in our DFT code (5 atoms): 48 s on 8 vCPUs (AMD EPYC)."]}